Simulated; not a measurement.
{"formula": "Cs3Pm2SmTe6", "space_group": "C2/m", "property": "refractive index and optical absorption", "method": {"name": "r²SCAN+rVV10 by independent particles, moved to HSE06's gap, without excitons, local fields, phonons or spin–orbit coupling", "program": "our DFT code", "known_error": "We have no test with 4f electrons held in the core, and in our tests on 54 other crystals with direct gaps over 1.2 eV, it missed the refractive index measured below the gap by 3% on average."}, "notes": ["If p, d or f levels of Te form a band edge, spin–orbit coupling mixes them, which can brighten a weak or forbidden transition, though not one that parity forbids. The 4f electrons of Pm and Sm are held in the core, so every transition from or to them is missing, and the real crystal can absorb light below these onsets.", "The onsets share the error of HSE06's gap. In our tests on six semiconductors with 4f electrons in the core, HSE06's gap was narrower than the measured one, mostly an edge of absorption, by 0.35 eV on average and by up to 0.6.", "Coordinates of k are in the reciprocal axes of the conventional cell.", "The remaining notes are on the crystal's structure and ground state.", "Pm and Sm are calculated as trivalent, with their 4f electrons held in the core, so those moments and levels are left out. Their PAW files are pslibrary's, regenerated with an added f projector that was set by agreement with VASP.", "Sm's empty 4f level may really lie below the conduction band, and narrow the gap.", "The gap in r²SCAN+rVV10 is typically 20 to 30% too narrow, by our tests.", "With spin–orbit coupling a gap in r²SCAN+rVV10 is usually too narrow, so it needn't be nearer the real one than the gap without.", "The ground state's values with spin–orbit coupling are our DFT code's without it, plus the changes that VASP finds in r²SCAN, since our DFT code can't add it with our PAW files that hold 4f electrons in the core."], "caution": "Some of these results are doubtful; see the notes after them.", "values": {"refractive_index_at_long_wavelengths": 2.48, "electronic_permittivity": 6.15, "refractive_index_at_589_nm": 2.81, "refractive_index_at_589_nm_by_polarisation": {"perpendicular to the ab plane": 2.64, "along a": 2.89, "along b": 2.89}, "birefringence_at_long_wavelengths": 0.129, "birefringence_at_589_nm": 0.252, "abbe_number": null, "onset_of_direct_absorption_at_1_per_μm_eV": 2.63, "onset_above_band_gap_eV": 0.76, "onset_of_direct_absorption_at_10_per_μm_eV": 2.73, "direct_absorption_at_589_nm_per_μm": 0, "efficiency_of_an_ideal_solar_cell_0.5_μm_thick_by_direct_absorption_percent": 6.7}, "structure": {"cell": {"a": 7.944, "b": 13.759, "c": 9.262, "beta": 106.61}, "sites": [["Cs", "2a", 0, 0, 0], ["Cs", "4g", 0, 0.3328, 0], ["Pm", "4h", 0, 0.1666, 0.5], ["Sm", "2d", 0, 0.5, 0.5], ["Te", "4i", 0.2334, 0, 0.6958], ["Te", "8j", 0.2311, 0.3341, 0.6955]], "relaxed_in": "r²SCAN+rVV10", "starting_structure": "a calculated one from the Alexandria database"}, "ground_state": {"method": "r²SCAN+rVV10", "program": "our DFT code", "energy_above_hull_meV_per_atom": 0, "magnetic_order_without_4f_moments": "none"}, "notes_on_the_results": {"notes": ["Every transition is moved up by 0.42 eV, which makes the least direct gap 2.44 eV, as in HSE06. The band gap in HSE06 is 1.87 eV, and without phonons nothing is absorbed between the two.", "The transition across r²SCAN+rVV10's least direct gap, at a point near k = (0.52, 0.3, −0.45), is forbidden or nearly so: its Kane energy 2|p|²/m is under 0.01 eV. The first transition at that point whose mean Kane energy is 1 eV or more lies 0.27 eV higher.", "The polarisations' onsets lie close together: their spread, from where one reaches 1 per μm to where all do, is 0.06 eV.", "Up to 9 eV, the mean ε₂, smoothed by 0.1 eV, has peaks of 10 at 3.1 eV, 9.1 at 5.1 eV and 8.5 at 5.9 eV.", "The mean index rises by 0.4915 from 656 to 486 nm, for an Abbe number of 3.7, which doesn't count, since the crystal absorbs at or near those wavelengths.", "Sunlight (AM1.5G) offers 17.8 mA/cm² above the band gap of 1.87 eV, of which a film 500 nm thick on a mirror, with no reflection at its front, absorbs 4.7 by direct transitions. With only the radiative loss of a perfect absorber with that gap, a film's efficiency would be 6.7%. With so indirect a gap a real film also absorbs with a phonon's help, as silicon does, and could be far more efficient.", "Spin–orbit coupling, which is left out, narrows the least direct gap by an estimated 0.13 eV, and may move the onsets by as much.", "The remaining notes are on the crystal's structure and ground state.", "The ground state's band edges weren't searched for again with spin–orbit coupling, so its gap with that may be too wide."]}, "run_times": {"this_property": ["Our DFT code, HSE06 single point with band energies (12 atoms, 36 k-points, bands at 5 k-points): 4.3 min on 32 vCPUs (Intel Xeon).", "Our DFT code, r²SCAN+rVV10 single point with independent-particle optics (12 atoms, 40 k-points, 20-point k-mesh for the optics, 174 bands, k·p interpolation between the k-points): 2.1 min on 4 vCPUs (Intel Xeon).", "Our DFT code, r²SCAN+rVV10 single point with independent-particle optics (12 atoms, 40 k-points, 1 k-point for the optics, 42 empty bands): 98 s on 4 vCPUs (Intel Xeon).", "Together these used 2.6 vCPU-hours."]}}